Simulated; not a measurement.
{"formula": "CaBi2O4", "space_group": "C2/m", "property": "point defect", "of": {"defect": "Ca vacancy"}, "method": {"name": "r²SCAN supercell at one k-point, searched from several starting structures in PBEsol, corrected for its size, and set against HSE06's band edges", "program": "VASP 6.6.1, with our DFT code for the band edges and the permittivity, and pydefect 0.10.1 for the correction"}, "notes": ["Charges from +2 to −2 were calculated, in a supercell of 56 atoms whose images lie 9.7 Å apart. There, at one mean-value k-point, away from Γ, VASP relaxed 25 defect structures with PBEsol, and then, with r²SCAN, the best at each charge that the defect held. A relaxation stops, often at its first step in the second functional, once it is predicted to gain under 4 meV more in the first or 8 meV in the second, and that gain is counted. One that runs out of steps may have up to 50 meV left. The size correction (after Kumagai and Oba) uses a static permittivity of 7 to 43 by axis.", "The band edges are HSE06's, by our DFT code, 2.9 eV apart. Aligned by the mean electrostatic potential, HSE06's valence-band top lies 0.47 eV below r²SCAN's, and its conduction-band bottom 0.25 eV above r²SCAN's, whose gap is 2.19 eV with the supercell's settings. These values leave out spin–orbit coupling, which narrows the ground state's gap by 0.07 eV. Unless it is said below, a deep level stays put while those edges move, so its depth changes by that edge's shift.", "Each charge's spin was chosen at a k-point that splits degenerate levels, and in PBEsol unless another came close there, so a higher one may be the true one. Only the nearest neighbours are listed, so longer bonds may be left out."], "caution": "Some of these results are doubtful; see the notes after them.", "values": {"stable_charges": null, "transition_levels": null, "formation_energy_with_fermi_level_at_valence_band_top_eV": null, "formation_energy_with_fermi_level_in_mid_gap_eV": null}, "structure": {"cell": {"a": 11.241, "b": 3.519, "c": 6.653, "beta": 112.82}, "sites": [["Ca", "2a", 0, 0, 0], ["Bi", "4i", 0.2131, 0, 0.7294], ["O", "4i", 0.1831, 0, 0.3236], ["O", "4i", 0.368, 0, 0.0434]], "relaxed_in": "r²SCAN", "starting_structure": "a calculated one from the Alexandria database"}, "ground_state": {"method": "r²SCAN", "program": "our DFT code", "energy_above_hull_meV_per_atom": 27, "magnetic_order": "none"}, "notes_on_the_results": {"notes": ["The defect's levels aren't settled, since at a charge of +2 the whole cell rearranged. Started from the same rearrangement, the perfect supercell gains nothing that matters in PBEsol, so the rearrangement is the defect's own, and reaches too far for this cell.", "The study goes on without counting those runs of the defect, so none of the numbers below is settled. As the Fermi level rises through the gap, the defect's charge goes from +2 to −1, then −2. (+2/−1) lies 0.64 eV above the valence-band top and 2.27 eV below the conduction-band bottom. It takes more than one electron at once (negative U), and there the charge +1 lies 0.40 eV higher and 0 lies 0.45 eV higher. (−1/−2) lies 0.75 eV above the valence-band top and 2.16 eV below the conduction-band bottom: its hole traps itself on and around one Bi (one with 6 O neighbours). That comes from the closed shell's own orbital, counted from the band edge, which avoids the self-interaction that spreads such a carrier. This level moves with that edge, so HSE06's shift is no part of its depth. In our tests a carrier that spreads this far over its neighbours came out 0.2 to 0.3 eV too deep in a cell of the usual size.", "At a charge of −2, its 6 nearest O (at first 2.33 to 2.39 Å away) move about 0.2 Å outwards. At a charge of +2, with two unpaired electrons and 88% of the atoms' spin on two O, one O atom nearby moves 1.1 Å towards the site, and then has 1 O at 1.24 Å, while one other O atom moves 1.1 Å towards the site. At a charge of −1 the defect has the trapped hole. 25% of its orbital is on one Bi, with 57% in all on five O nearby. The Bi's 6 bonds to O, of 2.15 to 2.66 Å, change by between −0.14 and +0.03 Å.", "Formation energy, not settled: 1.60 eV with the Fermi level in mid-gap (1.84 eV at the valence-band top and −1.31 eV at the conduction-band bottom), under the conditions of growth that favour the defect most, with a chemical potential, counted from the element at 0 K, of −5.52 eV for Ca, in equilibrium with O₂ gas at 1000 K and 1 bar, solid Bi₂O₃ from the Materials Project and solid Ca₄Bi₆O₁₃ from the Materials Project. Under the conditions that favour it least, it costs 1.04 eV more. Where the energy is below zero, the defect would form until it had moved the Fermi level. These energies put the crystal 14 meV per atom above its competing phases of other formulas, which is within the functional's error, so it is taken as level with them, which narrows the chemical potentials' range or fixes them.", "At a charge of +2 the defect can capture an electron from the conduction-band bottom, which frees 1.88 eV. Its luminescence isn't settled, since its levels aren't, so these numbers are only for information. The atoms then move, by 5.6 amu^½ Å in mass-weighted distance, and give 1.31 eV to phonons, so the emission peaks at 0.56 eV. Of that relaxation, 0.35 eV is the correction for the cell's size, mostly for the ions' polarisation beyond it. The motion and its forces are only those within the cell. By the forces that set off that motion, the phonons' mean energy is 87 meV, and so the Huang–Rhys factor is 15. That makes the band 0.79 eV wide at half its height in the cold, and 0.82 eV at 300 K. The two states' parabolas cross 0.06 eV up, which is the classical barrier to capture without light. Any error in HSE06's gap passes into these energies. This capture is at the level (+2/+1), 1.04 eV above the valence-band top and 1.88 eV below the conduction-band bottom. That isn't among the levels above, since the state at a charge of +1 misses being stable by 0.40 eV where it comes nearest. In that state, with one unpaired electron and 93% of the atoms' spin on two O, one O atom nearby moves 1.1 Å towards the site, and then has 1 O at 1.34 Å, while one other O atom moves 0.9 Å towards the site.", "At a charge of +2 at least one starting structure didn't settle, or rearranged the whole cell, and is left out. At a charge of 0 or above, the vacancy's holes can bond the anions around it in many ways. So further starting structures brought those anions together, or moved one towards the empty site. The most promising new structures, if any, were also relaxed in r²SCAN, and count where it finds them clearly lower. A still lower one isn't ruled out.", "These further numbers aren't settled. Another state at a charge of +2 isn't counted, since the whole cell rearranged. If it is counted, then by r²SCAN's own states, at +2, +1, 0 and −2, without the trapped one, (+2/−2) lies 0.76 eV above the valence-band top.", "The remaining notes are on the crystal's structure and ground state.", "The crystal lies 27 meV per atom above another structure of this formula, one from the Materials Project in space group C2/c.", "Without spin–orbit coupling, a wide gap in r²SCAN of an oxide of Bi is typically within about 10% of the measured edge of absorption."], "on_the_method": {"known_error": "This sort of defect wasn't checked systematically, but donors' levels deeper than 0.1 eV were 0.4 eV from measured ones on average, and anion vacancies' 0.6 eV; formation energies were 0.5 eV off for Schottky and Frenkel pairs, nearly all in halides, and a like calculation of neutral oxygen vacancies was 0.8 eV off."}}, "run_times": {"this_property": ["Our DFT code, r²SCAN single point (7 atoms, 80 k-points): 6 s on 4 vCPUs (AMD EPYC).", "Our DFT code, HSE06 single point with band energies (7 atoms, 80 k-points, bands at 2 k-points): 36 s on 16 vCPUs (AMD EPYC).", "Our DFT code, r²SCAN single point with band energies (7 atoms, 225 k-points, bands at 4 k-points): 9 s on 4 vCPUs (AMD EPYC).", "Our DFT code, r²SCAN DFPT Γ-point phonons, permittivity and Born charges with their ground state (7 atoms, 120 k-points, further k-points of its own for the field's response): 20 s on 16 vCPUs (AMD EPYC).", "pydefect, finite-size charge corrections, 33 runs: 1 to 8 s each on 4 vCPUs, summing to 89 s.", "Its runs, timed or not, include those on the perfect crystal, and any on an element, but not those behind its hull of competing phases."]}}